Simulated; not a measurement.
{"property": "formation energy and charge levels of a defect in a 2D semiconductor or insulator", "host": "monolayer WS₂ (2H)", "formula": "WS2", "defect": "an adatom of Ba", "symbol": "Ba_ad", "series": ["Adatoms on monolayer WS₂, with what is put in changing", "Monolayers with Ba as an adatom, with the host changing"], "method": "Plane-wave PAW DFT in our DFT code, on a free-standing monolayer that repeats only in its plane, with no symmetry and no vibrations. r²SCAN+rVV10 made 88 rough relaxations in a cell of 48 sites at one k-point, from different sites, remade bonds, random moves and net spins, and from the lowest neutral shapes among 120 relaxations in a learned potential. The search had no starts from the learned potential PET-MAD. In 3,051 other cases its starts gave a neutral form over 0.1 eV (4% of a typical gap) below the other first starts' in 1.0%, and such a form of another defect in 2.4%. That test covered only neutral states. r²SCAN+rVV10 relaxed the lowest few at each charge in the main cell of 108 sites at Γ, and HSE06, which has no dispersion here, relaxed the lowest few of those, and each charge's shape at the next. r²SCAN+rVV10 also tried HSE06's lowest. rev-vdW-DF2 relaxed only r²SCAN+rVV10's lowest, or failing that HSE06's. Each of these three functionals has its own lattice, which is held. Forces were brought under 0.025 eV/Å. The charges from −2 to +2 were tried. The screened hybrid is a single point on HSE06's structure. It is r²SCAN with a share of exact exchange that follows the sheet's calculated screening, from 7% at short range to 100% at long range. Spin–orbit coupling is only in the values that name it, which are single points with any moment along the normal. Each listed charge's lowest state in the main cell was tested by our DFT code's search for lower electronic states. A charged cell is corrected to a lone defect by our own form of the dielectric-slab correction (after Komsa and others, Phys. Rev. X 4, 031044), with r²SCAN+rVV10's static polarisabilities and the far atoms' potentials.", "lab_check_and_known_error": "This kind missed its lab check for levels, sites and ionisation energies, and passed it for the type of doping. The levels were measured by tunnelling in Mo and W dichalcogenides on substrates, while these sheets are free, and are themselves uncertain by 0.1 to 0.35 eV. With spin–orbit shifts added, HSE06's one-electron levels missed 21 measured depths by 0.30 eV on average (14% of the gap, against a mark of 10%), mostly by being shallower, and ordered 87% of clearly different pairs rightly. Its charge transition levels missed 12 by 0.29 eV (15%), the screened hybrid's by 0.27 (14%), and both ordered only 55% rightly. HSE06 had the measured type of doping in 24 of 26 cases, and the site, shape or spin in 10 of 14, some of them measured on thicker crystals, and two hosts' ionisation energies missed by 3% on average. Before doubtful measurements were set aside those were 25 of 29, 10 of 15 and, for three hosts, 6%. No formation energy was checked against a measurement. In r²SCAN+rVV10, and mostly in Mo and W dichalcogenides, a cell about twice as large moved formation energies and levels by 0.02 eV on average (under 1% of the mean energy or gap), though a shallow carrier's can move by 0.2. In that functional VASP repeated 49 formation energies to 0.02 eV on average (0.7% of their mean size), and 99 levels to under 0.01 eV (0.3% of the gap). In 59 cases from across this kind, a search with three times the starts found an HSE06 state that was over 0.1 eV lower (4% of a typical gap) at 10 of 195 charges, by up to 0.85 eV, though at none in a Mo or W dichalcogenide.", "definitions": "A defect counts as named while its guests stay near their sites and no other atom leaves its own by most of a bond. Other defects of the same atoms, such as swaps, weren't searched in full. Charge transition levels are thermodynamic, between the lowest shapes and spins found at each charge, and include the weakly screened energy of charging a sheet in vacuum. Of the band gaps, only the screened hybrid's and G₀W₀'s have that energy too, so a level just beyond another method's edge (a negative depth) can be inside a free sheet's gap. The screened hybrid's depths can be a few tenths of an eV too large, as its gap is mostly wider than G₀W₀'s and lacks spin–orbit coupling. A substrate or a dielectric would narrow the gap, and make donors and acceptors shallower. A carrier spreads over the cell if its mean weight on the outer half of the atoms is over 60% of that on all. A charge that is only such a carrier isn't counted, and a method that doesn't hold a charge has no value for its levels. A defect that is positive at mid-gap acts as a donor, and one that is negative as an acceptor, while a neutral one may still be a deep trap. There two charges are given where a level lies within 0.1 eV, and a neutral defect's spread carrier counts as given up. The screening length is 2π times the in-plane polarisability. One-electron levels are Kohn–Sham eigenvalues above that method's valence band, aligned by the far atoms with no charge correction. They're among the ten bands on either side of the last filled one, less those that spread over the cell. Without spin or spin–orbit coupling each holds two electrons. HSE06's solid reservoirs have r²SCAN+rVV10's cells, which are scaled to its own minimum unless they hold layers, chains or molecules. In a limit that is rich in one of the host's elements, the monolayer sets the other's, and no further compound is considered. A method in which the monolayer is unstable against its elements has no such limits. Heights count from the bent sheet, and nearest atoms are in Å from the defect's middle, with z along the normal. Moments are Hirshfeld's. A small v is a vacancy.", "notes": ["Ba_ad(0) is counted, in r²SCAN+rVV10 and the runs that start from it, with a net spin of 2 μB.", "Ba_ad(0) has another spin within 0.05 eV in HSE06, so its spin is undecided.", "At the charge -1, r²SCAN+rVV10 didn't hold a further electron at the defect.", "At the charge -2, r²SCAN+rVV10 didn't hold a further electron at the defect."], "host_values": {"lattice_constants_Å": {"HSE06": [3.159], "r²SCAN+rVV10": [3.17], "rev-vdW-DF2": [3.173]}, "bonds_in_HSE06_Å": {"W–S": [2.4]}, "band_gap_eV": {"HSE06": 2.36, "screened hybrid": 2.93, "r²SCAN+rVV10": 1.97, "rev-vdW-DF2": 1.86, "r²SCAN+rVV10 with spin–orbit coupling": 1.71, "G₀W₀ from r²SCAN, on HSE06's structure": 2.7}, "valence_band_from_the_vacuum_eV": {"HSE06": -6.11, "screened hybrid": -6.43, "r²SCAN+rVV10": -5.95, "rev-vdW-DF2": -5.93, "r²SCAN+rVV10 with spin–orbit coupling": -5.72}, "static_screening_length_in_r²SCAN+rVV10_Å": 37.7, "formation_energy_eV_per_formula_unit": {"HSE06": -2.74, "r²SCAN+rVV10": -2.55, "rev-vdW-DF2": -2.49}}, "formation_energy_when_neutral_eV": {"caution": "Some of these results are doubtful; see the notes after them.", "from bcc Ba": {"HSE06": 0.66, "r²SCAN+rVV10": 0.29, "rev-vdW-DF2": 0.36}, "notes_on_the_results": {"caution": ["The defect overlaps its images, so this value depends on the cell's size. In r²SCAN+rVV10 it moves by +0.18 eV from Γ to the zone's boundary. In r²SCAN+rVV10 a carrier spreads over the cell, unlike in HSE06. At the charge 0, r²SCAN+rVV10 has another shape or spin than HSE06, and rev-vdW-DF2 starts from that."]}}, "energy_released_as_the_free_neutral_atom_joins_the_sheet_eV": {"HSE06": 1.1, "r²SCAN+rVV10": 1.89, "rev-vdW-DF2": 1.56}, "charge_with_the_Fermi_level_at_mid_gap": {"HSE06": "+1", "screened hybrid": "+1", "r²SCAN+rVV10": "+1", "rev-vdW-DF2": "+1"}, "charges_stable_within_the_gap": {"HSE06": [2, 1, 0], "screened hybrid": [2, 1, 0]}, "charge_transition_levels": [{"transition": "(+2/+1)", "from_the_vacuum_eV": {"HSE06": -5.16, "screened hybrid": -5.22, "r²SCAN+rVV10": -5.28, "rev-vdW-DF2": -5.48, "r²SCAN+rVV10 with spin–orbit coupling": -5.32}, "above_the_valence_band_eV": {"HSE06": 0.95, "screened hybrid": 1.21, "r²SCAN+rVV10": 0.67, "rev-vdW-DF2": 0.45, "r²SCAN+rVV10 with spin–orbit coupling": 0.41}, "below_the_conduction_band_eV": {"HSE06": 1.41, "screened hybrid": 1.72, "r²SCAN+rVV10": 1.31, "rev-vdW-DF2": 1.41, "r²SCAN+rVV10 with spin–orbit coupling": 1.3}}, {"transition": "(+1/0)", "caution": "Some of these results are doubtful; see the notes after them.", "from_the_vacuum_eV": {"HSE06": -4.25, "screened hybrid": -4.3, "r²SCAN+rVV10": -4.39, "rev-vdW-DF2": -4.55, "r²SCAN+rVV10 with spin–orbit coupling": -4.42}, "above_the_valence_band_eV": {"HSE06": 1.86, "screened hybrid": 2.13, "r²SCAN+rVV10": 1.56, "rev-vdW-DF2": 1.37, "r²SCAN+rVV10 with spin–orbit coupling": 1.3}, "below_the_conduction_band_eV": {"HSE06": 0.5, "screened hybrid": 0.79, "r²SCAN+rVV10": 0.41, "rev-vdW-DF2": 0.49, "r²SCAN+rVV10 with spin–orbit coupling": 0.41}, "notes_on_the_results": {"caution": ["The defect overlaps its images, so this value depends on the cell's size. In r²SCAN+rVV10 it moves by +0.17 eV from Γ to the zone's boundary. In r²SCAN+rVV10 and r²SCAN+rVV10 with spin–orbit coupling a carrier spreads over the cell, unlike in HSE06. At the charge 0, r²SCAN+rVV10 has another shape or spin than HSE06, and rev-vdW-DF2 starts from that."]}}], "agreement_of_the_methods": "HSE06, r²SCAN+rVV10 and rev-vdW-DF2 agree on the sign of the formation energy from the elements, and span 0.37 eV, or 56% of the largest. HSE06, screened hybrid, r²SCAN+rVV10 and rev-vdW-DF2 agree on its charge at mid-gap. From the vacuum, the 4 functionals' (+2/+1) levels span 0.32 eV, or 14% of HSE06's gap. From the vacuum, the 4 functionals' (+1/0) levels span 0.30 eV, or 13% of HSE06's gap.", "states": [{"charge": 2, "method": "HSE06", "net_spin_μB": 0, "structure": "One Ba lies 2.38 Å beyond the sheet's outer plane of atoms, in line with a site of W along the normal, with 3 S at 3.02 Å and 1 W at 3.91 Å.", "Bader_charges_e": ["Ba +1.66"], "one_electron_levels_in_the_gap_eV": {"HSE06": ["2.26 (×2): empty, 39% on S, 35% on W, 26% on Ba"], "r²SCAN+rVV10 with spin–orbit coupling": ["1.53 (×2): empty", "1.61 (×2): empty"]}, "charge_correction_eV": 4.3, "nearest_atoms": ["Ba 0.00 0.00 3.98", "S 0.00 1.87 1.60", "S 1.62 -0.93 1.60", "S -1.62 -0.93 1.60", "W 0.00 0.00 0.07"], "next_states_found": [{"higher_by_eV": {"HSE06": 0.11}, "net_spin_μB": 0, "structure": "One Ba lies 2.37 Å beyond the sheet's outer plane of atoms, in a hollow, with 3 S at 3.02 Å and 3 W at 4.33 Å."}]}, {"charge": 1, "method": "HSE06", "net_spin_μB": 1, "structure": "One Ba lies 2.33 Å beyond the sheet's outer plane of atoms, in line with a site of W along the normal, with 3 S at 2.94 (×2) and 3.04 Å and 1 W at 3.87 Å.", "largest_moments_μB": ["Ba 0.21", "W 0.11", "W 0.10", "S 0.06", "W 0.06", "S 0.06", "W 0.06"], "Bader_charges_e": ["Ba +1.48"], "one_electron_levels_in_the_gap_eV": {"HSE06": ["1.98: up, filled, 41% on W, 40% on S, 18% on Ba"], "r²SCAN+rVV10 with spin–orbit coupling": ["1.52: filled", "1.70: empty"]}, "charge_correction_eV": 1.28, "nearest_atoms": ["Ba 0.00 0.00 3.91", "S -1.54 -0.96 1.60", "S 0.06 1.82 1.60", "S 1.68 -0.97 1.58", "W 0.07 -0.04 0.05"], "next_states_found": [{"higher_by_eV": {"HSE06": 0.12}, "net_spin_μB": 1, "structure": "One Ba lies 2.27 Å beyond the sheet's outer plane of atoms, in a hollow, with 3 S at 2.92, 2.95 and 2.97 Å and 3 W at 4.25 and 4.28 (×2) Å."}]}, {"charge": 0, "method": "HSE06", "net_spin_μB": 0, "structure": "One Ba lies 2.25 Å beyond the sheet's outer plane of atoms, in line with a site of W along the normal, with 3 S at 2.88 (×2) and 2.98 Å and 1 W at 3.78 Å.", "Bader_charges_e": ["Ba +1.46"], "one_electron_levels_in_the_gap_eV": {"HSE06": ["1.88: filled, 52% on W, 40% on S, 8% on Ba"], "r²SCAN+rVV10 with spin–orbit coupling": ["1.52: filled", "1.70: empty"]}, "nearest_atoms": ["Ba 0.00 0.00 3.84", "S 0.08 1.83 1.61", "S -1.55 -0.98 1.61", "S 1.68 -0.97 1.57", "W 0.06 -0.04 0.05"], "next_states_found": [{"higher_by_eV": {"HSE06": 0.02}, "net_spin_μB": 2, "structure": "One Ba lies 2.29 Å beyond the sheet's outer plane of atoms, in line with a site of W along the normal, with 3 S at 2.92 (×2) and 3.02 Å and 1 W at 3.82 Å."}]}], "lowest_neutral_shapes_of_the_search": [{"method": "r²SCAN+rVV10, roughly, in the small cell", "above_the_lowest_eV": 0.0, "net_spin_μB": 0, "structure": "One Ba lies 2.24 Å beyond the sheet's outer plane of atoms, in line with a site of W along the normal, with 3 S at 2.91 Å and 1 W at 3.79 Å."}, {"method": "r²SCAN+rVV10, roughly, in the small cell", "above_the_lowest_eV": 0.09, "net_spin_μB": 2, "structure": "One Ba lies 2.40 Å beyond the sheet's outer plane of atoms, in a hollow, with 3 S at 3.00, 3.02 and 3.06 Å and 3 W at 4.38 (×2) and 4.39 Å."}, {"method": "r²SCAN+rVV10, roughly, in the small cell", "above_the_lowest_eV": 0.2, "net_spin_μB": 0, "structure": "One Ba lies 2.29 Å beyond the sheet's outer plane of atoms, in a hollow, with 3 S at 2.89, 2.92 and 3.06 Å and 3 W at 4.11, 4.33 and 4.39 Å."}], "run_times": ["r²SCAN+rVV10 single point in our DFT code (48 atoms): 13 s on 4 vCPUs (AMD EPYC).", "r²SCAN+rVV10 rough relaxations of the search, up to eight in turn, in our DFT code, 17 runs (49 atoms): 119 to 2,515 s each on 4 vCPUs (AMD EPYC 9755).", "relaxations with a learned potential, and not DFT (49 atoms): 4 s on one shared H100.", "r²SCAN+rVV10 single point in our DFT code, 5 runs (108 to 109 atoms): 21 to 159 s each on 16 vCPUs (AMD EPYC, AMD EPYC 9755, Intel Xeon 6975P-C).", "r²SCAN+rVV10 relaxation in our DFT code, 15 runs (109 atoms): 72 to 714 s each on 16 vCPUs (AMD EPYC 9755, Intel Xeon 6975P-C).", "HSE06 single point in our DFT code (108 atoms): 15 s on one H200.", "HSE06 relaxation in our DFT code, 9 runs (109 atoms): 11 to 24 s each on one H100.", "HSE06 search for a lower electronic state in our DFT code, 3 runs (109 atoms): 35 to 42 s each on one H100.", "r²SCAN+rVV10 search for a lower electronic state in our DFT code, 5 runs (109 atoms): 256 to 472 s each on 16 vCPUs (AMD EPYC 9755).", "screened hybrid single point in our DFT code (108 atoms): 20 s on one H200.", "screened hybrid single point with a search for a lower electronic state in our DFT code, 3 runs (109 atoms): 30 to 105 s each on one H100.", "rev-vdW-DF2 single point in our DFT code (108 atoms): 19 s on 16 vCPUs (AMD EPYC).", "rev-vdW-DF2 relaxation with a search for a lower electronic state in our DFT code, 3 runs (109 atoms): 91 to 269 s each on 16 vCPUs (AMD EPYC 9755, Intel Xeon 6975P-C).", "r²SCAN+rVV10 spin–orbit single point in our DFT code (108 atoms): 9 s on one H200.", "r²SCAN+rVV10 spin–orbit single point with a search for a lower electronic state in our DFT code, 3 runs (109 atoms): 18 to 36 s each on one H100."]}